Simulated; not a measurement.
{"formula": "NaBe4SbO7", "space_group": "P6_3mc", "property": "spin–orbit splittings at the band edges", "method": {"name": "r²SCAN with spin–orbit coupling", "program": "dft", "known_error": "In our tests on 11 semiconductors with no atom heavier than tellurium, r²SCAN's split-off energies were typically 5% under the measured ones (in Carrier and Wei, arXiv:cond-mat/0403409), while its gaps are usually too narrow, and its spin splittings have had only one test against measurement (Sakano et al., arXiv:1205.3005)."}, "notes": ["The bands, and so the gap, were made self-consistent with spin–orbit coupling, with no atom moved.", "The remaining notes are on the crystal's structure and ground state.", "The gap in r²SCAN is typically 20 to 30% too narrow, by our tests."], "structure": {"cell": {"a": 5.434, "c": 8.86}, "sites": [["Na", "2b", "1/3", "2/3", 0], ["Be", "2a", 0, 0, 0.0646], ["Be", "6c", 0.1657, 0.8343, 0.3125], ["Sb", "2b", "1/3", "2/3", 0.6254], ["O", "2a", 0, 0, 0.2504], ["O", "6c", 0.1614, 0.8386, 0.4972], ["O", "6c", 0.4954, 0.5046, 0.2544]], "relaxed_in": "r²SCAN", "starting_structure": "a measured one from the Crystallography Open Database"}, "values": {"r²SCAN_gap_without_the_coupling_eV": 4.57, "r²SCAN_gap_with_the_coupling_eV": 4.58, "valence_top_at": "Γ", "conduction_bottom_at": "Γ", "valence_spin_splitting_meV": 0, "valence_spin_splitting_coefficient_α_eV_Å": "under 0.05", "conduction_spin_splitting_meV": 0, "conduction_spin_splitting_coefficient_α_eV_Å": "under 0.05"}, "ground_state": {"method": "r²SCAN", "program": "dft", "energy_above_hull_meV_per_atom": 0, "magnetic_order": "none"}, "notes_on_the_results": {"notes": ["Without the coupling, neither edge is a threefold level that lies clear of the other bands, so no split-off energy is given.", "Spins at the valence edge: the band's two branches lie within 1 meV of each other. Near Γ they have no splitting that is linear in k, or one with a coefficient under 0.05 eV Å.", "Spins at the conduction edge: the band's two branches lie within 1 meV of each other. Near Γ they have no splitting that is linear in k, or one with a coefficient under 0.05 eV Å."]}, "run_times": {"this_property": ["r²SCAN+SOC single point with band energies (26 atoms, 75 k-points, with a search for the band edges over many further k-points): 35 s on 16 vCPUs (AMD EPYC)."]}}